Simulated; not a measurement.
{"material": "amorphous W₆₂Ta₂₇Ni₁₁", "family": "amorphous metals", "design": {"base": "W", "second": "Ni", "second_percent": 11, "third": "Ta", "third_percent": 27, "fourth": null, "fourth_percent": 0}, "nominal_atomic_percent": {"Ni": 11.0, "Ta": 27.0, "W": 62.0}, "method": "The learned potential PET-MAD-S 1.6 cooled 6 melts of about 100 atoms (starting temperature 3000 to 3600 K) at 24 to 210 K/ps, with its pressure corrected to DFT's, to 45% of their starting temperature, and then to 300 K in a few ps. r²SCAN then relaxed each glass's atoms and volume at 0 K. So fast a quench leaves more disorder than a real glass has, and the composition may really crystallise or unmix. VASP then calculated the cells in r²SCAN at one k-point, without spin. A cell counts as relaxed if no force is over 0.15 eV/Å. For the moduli, our DFT code relaxed the atoms of each cell further, to a tolerance of 0.01 eV/Å, in r²SCAN at one k-point, at VASP's volume and with spin treated as in VASP. In the cells that gave moduli, no atom moved by more than 0.05 Å. Our DFT code then relaxed the atoms again under each of six strains, at ±1%. A cell gives no moduli if an atom then moves by over 0.15 Å. The cells that stay elastic may be stiffer than the others. One k-point is coarse for a metal, so a finer mesh could move the moduli either way. The moduli are Voigt's averages, an upper bound. Neighbours are counted within the mean of their solid-angle shells, and their means are over the atoms. The mean bond length averages each kind of bond's median. The formation energy is from the elements' crystals and molecules, whose runs had their own cutoff and k-meshes, with no correction.", "check_against_measurements": {"summary": "Against measurements on amorphous metals, this method's mean error, and its root-mean-square error in a change, were: density 3% high and 9% (31 cases); Young's modulus 9% low and 17% (58 cases, and 2 with no value). Over amorphous materials of all sorts, they were 1% high and 2% for 50 bond lengths, and 1% high and 13% for 53 coordination numbers. No formation energy or thermal conductivity was compared. Magnetisations were compared almost only for alloys rich in Fe, Co and Ni. The spins start parallel, so a dilute alloy can keep a moment here and really be no ferromagnet, as Co₄₅Y₅₅ did, with 0.12 T. Moduli for which DFT relaxed the atoms under strain, as here, weren't compared with measurements. In those that were, a learned potential proposed how the atoms shift, which relaxes them less fully, and so gives stiffer values. So this record's method is probably further below measured moduli, on average, than that comparison shows.", "properties": {"density": {"bar": "missed, with an error in a change of 9%, against a bar of 5.5% and 80% for predicting no change", "least_change_taken_as_resolved": "10%"}, "Young's modulus": {"bar": "unchecked", "least_change_taken_as_resolved": "22%"}}}, "density_g_per_cm3": {"mean": 17.214, "standard_error": 0.011, "cells": 6}, "youngs_modulus_gpa": {"mean": 156.251, "standard_error": 6.527, "cells": 5}, "mean_coordination": {"mean": 12.747, "standard_error": 0.038, "cells": 6}, "mean_bond_length_angstrom": {"mean": 2.875, "standard_error": 0.003, "cells": 6}, "formation_energy_ev_per_atom": {"mean": 0.266, "standard_error": 0.006, "cells": 6}, "reuss_lower_bound_on_youngs_modulus_gpa": 136.323, "neighbours": {"Ni": {"Ni": {"number": 0.879, "median_distance_angstrom": 2.565}, "Ta": {"number": 3.121, "median_distance_angstrom": 2.698}, "W": {"number": 6.955, "median_distance_angstrom": 2.678}}, "Ta": {"Ni": {"number": 1.272, "median_distance_angstrom": 2.698}, "Ta": {"number": 3.457, "median_distance_angstrom": 3.036}, "W": {"number": 8.568, "median_distance_angstrom": 2.938}}, "W": {"Ni": {"number": 1.234, "median_distance_angstrom": 2.678}, "Ta": {"number": 3.731, "median_distance_angstrom": 2.938}, "W": {"number": 7.86, "median_distance_angstrom": 2.878}}}, "notes_on_the_results": {"remarks": ["2 of the 6 melts showed Bragg peaks at first, and ended amorphous only when cooled again, faster.", "Cell 5 gave no elastic constants. An atom moved by over 0.15 Å under a strain of 1%, which doesn't count as elastic."]}, "run_times": ["tight r²SCAN relaxation in our DFT code, 6 runs (97 to 103 atoms): 36 to 193 s each on 16 vCPUs (AMD EPYC, Intel Xeon).", "r²SCAN relaxations in our DFT code at a strain of each sign, 31 runs (97 to 103 atoms): 80 to 402 s each on 16 vCPUs (AMD EPYC, Intel Xeon)."]}